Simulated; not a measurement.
{"series": "A free film of a compound in the phase monoclinic (P2₁/c) with (001) faces, 6 layers of cations thick, with its lattice free, bare", "what_changes": "the compound", "about": "These values are gathered from the members' own records, and the series may have further members that aren't given here. A pair of members is compared in the methods that have both. The methods disagree on it if two put it in opposite orders, each by more than any stated margin, and it's otherwise too close to tell if one is within that margin. Signs are counted likewise. A percentage is null where the mean size is within the margin. Agreement between methods doesn't show that they're right.", "quantities": [{"quantity": "the film's energy over the compound's usual crystal, in meV per cation", "methods_and_checks": ["Single points, in VASP unless another code is named, on r²SCAN+rVV10 structures that the learned potential PET-MAD searched, at 0 K with static nuclei. One-shot HSE06 is HSE06's energy and levels on r²SCAN+rVV10's orbitals, without self-consistency. r²SCAN+rVV10's bare surface energies, as means over Wulff shapes, against 17 measured on oxides, nearly all by calorimetry on powders: 28% off on average (our mark is 25%), and 7 are too large in size; the changes between them are 79% off (mark 50%), and 37 of 49 go the right way. This missed our marks. The measurements disagree too: monoclinic ZrO2 has 3.45 J/m² by its heat of solution (Radha et al., 2009), and 1.93 by that of adsorbing water (Drazin and Castro, 2015). r²SCAN+rVV10's shifts of the outer atoms, against 18 from diffraction on TiO2, Al2O3, MgO and ZnO: 64% off on average (our mark is 40%), and 12 are too large in size; 16 of 18 have the right sign. This missed our marks. A search with twice the effort, from another seed, found a lower form, by over 0.02 J/m², in 0 of 40 bare films that keep their phase. The largest gain was 0.00 J/m², or 0% of their mean surface energy. The records give the forms so found, but a film with no such start may have missed as much."], "members": [{"member": "HfO2", "r²SCAN+rVV10": 498.9, "r²SCAN": 430.8, "PBEsol": 413.7, "LDA": 481.8, "one-shot HSE06": 384.3, "HSE06": 383.2}, {"member": "ZrO2", "note": "It has left its phase, as it was cut.", "r²SCAN+rVV10": 373.7, "r²SCAN": 311.4, "PBEsol": 291.6, "LDA": 360.5, "one-shot HSE06": 272.9, "HSE06": 273.3}, {"member": "Hf0.5Zr0.5O2", "note": "It has left its phase, as it was cut.", "r²SCAN+rVV10": 397.3, "r²SCAN": 333.0, "PBEsol": 311.4, "LDA": 379.1, "one-shot HSE06": 291.0, "HSE06": 290.6}], "agreement": {"margin": 3.0, "all methods": {"on_each_member's_sign": {"agree": 3, "disagree": 0}, "on_each_pair's_order": {"agree": 3, "disagree": 0}}, "r²SCAN against r²SCAN+rVV10": {"on_each_member's_sign": {"agree": 3, "disagree": 0}, "on_each_pair's_order": {"agree": 3, "disagree": 0}, "mean_difference": -64.9, "mean_absolute_difference_as_percent_of_the_mean_size": 15.3, "mean_absolute_difference_in_changes_between_members_as_percent_of_their_mean_size": 4.6}, "PBEsol against r²SCAN+rVV10": {"on_each_member's_sign": {"agree": 3, "disagree": 0}, "on_each_pair's_order": {"agree": 3, "disagree": 0}, "mean_difference": -84.4, "mean_absolute_difference_as_percent_of_the_mean_size": 19.9, "mean_absolute_difference_in_changes_between_members_as_percent_of_their_mean_size": 3.0}, "LDA against r²SCAN+rVV10": {"on_each_member's_sign": {"agree": 3, "disagree": 0}, "on_each_pair's_order": {"agree": 3, "disagree": 0}, "mean_difference": -16.2, "mean_absolute_difference_as_percent_of_the_mean_size": 3.8, "mean_absolute_difference_in_changes_between_members_as_percent_of_their_mean_size": 4.0}, "one-shot HSE06 against r²SCAN+rVV10": {"on_each_member's_sign": {"agree": 3, "disagree": 0}, "on_each_pair's_order": {"agree": 3, "disagree": 0}, "mean_difference": -107.0, "mean_absolute_difference_as_percent_of_the_mean_size": 25.3, "mean_absolute_difference_in_changes_between_members_as_percent_of_their_mean_size": 11.0}, "HSE06 against r²SCAN+rVV10": {"on_each_member's_sign": {"agree": 3, "disagree": 0}, "on_each_pair's_order": {"agree": 3, "disagree": 0}, "mean_difference": -108.0, "mean_absolute_difference_as_percent_of_the_mean_size": 25.4, "mean_absolute_difference_in_changes_between_members_as_percent_of_their_mean_size": 12.2}}}, {"quantity": "the film's gap, in eV", "methods_and_checks": ["Single points, in VASP unless another code is named, on r²SCAN+rVV10 structures that the learned potential PET-MAD searched, at 0 K with static nuclei. One-shot HSE06 is HSE06's energy and levels on r²SCAN+rVV10's orbitals, without self-consistency. The crystals' ionisation energies in HSE06, one-shot or self-consistent, against 9 from photoemission on oxides and GaN: 7% off on average (our mark is 10%), and 3 are too large in size; the changes between them are 71% off (mark 50%), and 24 of 27 go the right way. This missed our marks. A search with twice the effort, from another seed, found a lower form, by over 0.02 J/m², in 0 of 40 bare films that keep their phase. The largest gain was 0.00 J/m², or 0% of their mean surface energy. The records give the forms so found, but a film with no such start may have missed as much. One-shot gaps are wider than self-consistent ones by 10% in TiO2, 32% in CeO2, and within 5% of them in our other compounds that had both."], "members": [{"member": "HfO2", "r²SCAN+rVV10": 4.6, "one-shot HSE06": 5.85, "HSE06": 5.73}, {"member": "ZrO2", "note": "It has left its phase, as it was cut.", "r²SCAN+rVV10": 4.61, "one-shot HSE06": 5.87, "HSE06": 5.75}, {"member": "Hf0.5Zr0.5O2", "note": "It has left its phase, as it was cut.", "r²SCAN+rVV10": 4.82, "one-shot HSE06": 6.09, "HSE06": 5.97}], "agreement": {"margin": 0.05, "all methods": {"on_each_member's_sign": {"agree": 3, "disagree": 0}, "on_each_pair's_order": {"agree": 2, "disagree": 0, "too_close_to_tell": 1}}, "one-shot HSE06 against r²SCAN+rVV10": {"on_each_member's_sign": {"agree": 3, "disagree": 0}, "on_each_pair's_order": {"agree": 2, "disagree": 0, "too_close_to_tell": 1}, "mean_difference": 1.26, "mean_absolute_difference_as_percent_of_the_mean_size": 26.9, "mean_absolute_difference_in_changes_between_members_as_percent_of_their_mean_size": 9.1}, "HSE06 against r²SCAN+rVV10": {"on_each_member's_sign": {"agree": 3, "disagree": 0}, "on_each_pair's_order": {"agree": 2, "disagree": 0, "too_close_to_tell": 1}, "mean_difference": 1.14, "mean_absolute_difference_as_percent_of_the_mean_size": 24.4, "mean_absolute_difference_in_changes_between_members_as_percent_of_their_mean_size": 9.1}}}, {"quantity": "the mean strain of the free lattice, in per cent", "methods_and_checks": ["Single points, in VASP unless another code is named, on r²SCAN+rVV10 structures that the learned potential PET-MAD searched, at 0 K with static nuclei. One-shot HSE06 is HSE06's energy and levels on r²SCAN+rVV10's orbitals, without self-consistency. It hasn't been checked against measurements. A search with twice the effort, from another seed, found a lower form, by over 0.02 J/m², in 0 of 40 bare films that keep their phase. The largest gain was 0.00 J/m², or 0% of their mean surface energy. The records give the forms so found, but a film with no such start may have missed as much."], "members": [{"member": "HfO2", "r²SCAN+rVV10": -1.19}, {"member": "ZrO2", "note": "It has left its phase, as it was cut.", "r²SCAN+rVV10": -0.72}, {"member": "Hf0.5Zr0.5O2", "note": "It has left its phase, as it was cut.", "r²SCAN+rVV10": -0.68}]}]}